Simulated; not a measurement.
{"formula": "Ni8Zn36Ga5", "space_group": "P-43m", "property": "electric field gradients and quadrupole couplings", "method": {"name": "r²SCAN", "program": "our DFT code", "known_error": "In our tests on 74 crystals, 83 quadrupole couplings of various elements lay typically 10% from the measured ones, and within 25% four times in five, though small ones can be far off."}, "notes": ["The gradients are for atoms at rest. Vzz is the tensor's principal value of largest size. A coupling is the size of eQVzz/h, for the isotope's tabulated quadrupole moment Q (Stone, IAEA, INDC(NDS)-0833, 2021). A site's number counts its element's sites in the structure's order."], "caution": "Some of these results are doubtful; see the notes after them.", "values": {"sites": {"Ni1": {"Vzz_1e21_V_per_m2": 0.97, "asymmetry": 0.0, "isotope": "61Ni", "quadrupole_coupling_size_MHz": 3.79, "highest_NQR_line_MHz": 1.9}, "Ni2": {"Vzz_1e21_V_per_m2": -1.3, "asymmetry": 0.0, "isotope": "61Ni", "quadrupole_coupling_size_MHz": 5.1, "highest_NQR_line_MHz": 2.55}, "Zn1": {"Vzz_1e21_V_per_m2": -6.31, "asymmetry": 0.07, "isotope": "67Zn", "quadrupole_coupling_size_MHz": 18.6, "highest_NQR_line_MHz": 5.58}, "Zn2": {"Vzz_1e21_V_per_m2": 5.16, "asymmetry": 0.13, "isotope": "67Zn", "quadrupole_coupling_size_MHz": 15.2, "highest_NQR_line_MHz": 4.55}, "Zn3": {"Vzz_1e21_V_per_m2": -5.85, "asymmetry": 0.25, "isotope": "67Zn", "quadrupole_coupling_size_MHz": 17.2, "highest_NQR_line_MHz": 5.11}, "Zn4": {"Vzz_1e21_V_per_m2": -6.62, "asymmetry": 0.6, "isotope": "67Zn", "quadrupole_coupling_size_MHz": 19.5, "highest_NQR_line_MHz": 5.52}, "Ga1": {"Vzz_1e21_V_per_m2": 0.0}, "Ga2": {"Vzz_1e21_V_per_m2": 5.66, "asymmetry": 0.0, "Vzz_axis": "along ⟨111⟩", "isotope": "69Ga", "quadrupole_coupling_size_MHz": 23.4, "highest_NQR_line_MHz": 11.7}}}, "structure": {"cell": {"a": 8.726}, "sites": [["Ni", "4e", 0.1759, 0.1759, 0.1759], ["Ni", "4e", 0.6641, 0.6641, 0.6641], ["Zn", "6f", 0.3124, 0, 0], ["Zn", "6g", 0.1389, 0.5, 0.5], ["Zn", "12i", 0.1782, 0.1782, 0.4621], ["Zn", "12i", 0.2944, 0.2944, 0.9457], ["Ga", "1a", 0, 0, 0], ["Ga", "4e", 0.3834, 0.3834, 0.3834]], "relaxed_in": "r²SCAN", "starting_structure": "a calculated one from the Materials Project"}, "ground_state": {"method": "r²SCAN", "program": "our DFT code", "energy_above_hull_meV_per_atom": 17, "magnetic_order": "none"}, "notes_on_the_results": {"notes": ["By Löwdin's projections, Ga2's p orbital along the axis of Vzz holds 0.95 electrons, and the two across it 1.11 each on average. These counts move charge from anions to cations, so they compare only between sites with like neighbours, and to about 0.03 electron. In our tests an imbalance of under 0.2 electron followed the gradient poorly.", "The gradient at Ni1 and Ni2 is less sure than the known error says. In our repeats of gradients over 0.3 × 10²¹ V/m² that passed our other checks, our DFT code's and VASP's sizes differed by over a quarter at 17 of 48 sites of Ni and 12 of 44 of Ir, against 4% of all others.", "At Ni1, Ni2, Zn1, Zn2, Zn3 and Zn4, a coarser mesh of k-points may change the gradient by up to a quarter, or by 0.04 × 10²¹ V/m² where it is small."]}, "run_times": {"this_property": ["Our DFT code, r²SCAN single point with electric field gradients, 2 runs (49 atoms): 65 s (5×5×5 k-mesh) and 78 s (256 k-points) on 16 vCPUs (AMD EPYC).", "Our DFT code, r²SCAN single point (49 atoms, 128 k-points): 76 s on 16 vCPUs (AMD EPYC).", "Together these used 58 vCPU-minutes."]}}